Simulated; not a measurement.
{"formula": "MgZrCl6", "space_group": "P-31c", "property": "band gap", "method": {"name": "HSE06, without phonons or spin–orbit coupling, but for the values that name the coupling", "program": "dft"}, "notes": ["HSE06's band edges were sought on its k-mesh, at points where the ground state's bands lie at or near their edges, and where its own levels pointed to a narrower gap. So a place that symmetry doesn't fix is usually taken from those bands, and is only rough.", "Coordinates of k are in the reciprocal axes of the conventional cell."], "structure": {"cell": {"a": 6.328, "c": 11.719}, "sites": [["Mg", "2a", 0, 0, 0.25], ["Zr", "2c", "1/3", "2/3", 0.25], ["Cl", "12i", 0.0228, 0.3358, 0.1294]], "relaxed_in": "r²SCAN+rVV10", "starting_structure": "a calculated one, made by putting other elements into a structure from the Materials Project or the Crystallography Open Database and relaxing it with the learned potential PET-OMat"}, "values": {"band_gap_eV": 4.86, "gap_type": "indirect, but nearly direct", "valence_top_at": "near k = (0.1, 0, 0)", "conduction_bottom_at": "K", "least_direct_gap_eV": 4.88, "least_direct_gap_at": "Γ", "band_gap_with_spin_orbit_eV": 4.84}, "ground_state": {"method": "r²SCAN+rVV10", "program": "dft", "energy_above_hull_meV_per_atom": 0, "band_gap_eV": 3.98, "magnetic_order": "none"}, "notes_on_the_results": {"notes": ["The gap with spin–orbit coupling is HSE06's, less the 0.02 eV that the coupling takes from the gap in r²SCAN on this structure."], "on_the_method": {"known_error": "In our tests on ten ionic halides to which it gave 4 to 6 eV, HSE06 was 1.1 to 2.6 eV narrower than the measured band gap."}}, "run_times": {"this_property": ["HSE06 single point with band energies (16 atoms, 18 k-points, bands at 5 k-points): 16 s on 16 vCPUs (AMD EPYC).", "r²SCAN single point, 2 runs (16 atoms): 7 s (32 k-points) and 19 s (144 k-points) on 4 vCPUs.", "r²SCAN single point with band energies, 2 runs (16 atoms, 32 k-points): 10 s (bands at 40 k-points) and 10 s (bands at 41 k-points) on 16 vCPUs (AMD EPYC).", "r²SCAN+SOC single point with band energies (16 atoms, 32 k-points, with a search for the band edges over many further k-points): 12 s on 16 vCPUs (AMD EPYC).", "Together these used 15 vCPU-minutes.", "Of these, the runs added for a study of the band edges with spin–orbit coupling (methods run: r²SCAN, r²SCAN+SOC) used 10 vCPU-minutes.", "A calculation may also rest on runs that weren't added for it."]}}